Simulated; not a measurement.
{"formula": "Li2CaRuCl8", "space_group": "P-1", "property": "Mössbauer parameters", "of": {"nucleus": "99Ru"}, "method": {"name": "r²SCAN+rVV10", "program": "dft", "known_error": "In our tests its isomer shifts missed 11 measured ones by 0.06 mm/s on average, of a range of 1.9."}, "notes": ["The parameters are for atoms at rest. Velocities are for the γ ray of 89.4 keV. The coupling is eQVzz, for the excited level's tabulated quadrupole moment Q of +231 mb (Stone, IAEA, INDC(NDS)-0833, 2021).", "The hyperfine field rests on the calculated magnetic order, leaves out its orbital and dipolar parts, which can be as large, and isn't given as a value. In our tests on two oxides, with parallel spins, it was 0.9 and 2.9 times the measured one.", "The isomer shift is against Ru metal, from the density at the nucleus by a straight line that is fitted to the measured shifts of 11 sites. Four of those are complex ions, which we calculated in salts of our own choice. We haven't compared this nucleus's calculated couplings with measured ones.", "The gradients are those of the magnetic state, whose order, uneven filling of the orbitals or slight distortion can give a site a gradient or an asymmetry that the structure's symmetry forbids.", "The gradient at Ru depends on how its open d shell is filled, which spin–orbit coupling, left out here, can change. In our tests on four salts of Fe with nearly degenerate d orbitals, the splittings were mostly 1.6 to 3 times too large.", "The remaining notes are on the crystal's structure and ground state.", "Without a U, the gap in r²SCAN+rVV10 of a compound with moments on an open d shell can be several times too narrow.", "r²SCAN+rVV10 can choose the wrong magnetic order, or give one to a crystal that really has none."], "caution": "The crystal's structure or ground state is in some doubt; see the notes after the results.", "structure": {"cell": {"a": 6.22, "b": 6.309, "c": 7.736, "alpha": 69.71, "beta": 87.72, "gamma": 77.86}, "sites": [["Li", "2i", 0.456, 0.3318, 0.191], ["Ca", "1a", 0, 0, 0], ["Ru", "1b", 0, 0, 0.5], ["Cl", "2i", 0.0852, 0.2582, 0.2114], ["Cl", "2i", 0.1323, 0.2157, 0.6506], ["Cl", "2i", 0.3429, 0.7696, 0.5228], ["Cl", "2i", 0.4043, 0.7336, 0.0727]], "relaxed_in": "r²SCAN+rVV10", "starting_structure": "a calculated one from the Alexandria database"}, "values": {"sites": {"Ru": {"isomer_shift_mm_per_s": -0.4, "quadrupole_coupling_mm_per_s": 1.18, "Vzz_1e21_V_per_m2": 15.3, "asymmetry": 0.49, "Vzz_axis": "towards a neighbouring Cl", "contact_hyperfine_field_T": null}}}, "ground_state": {"method": "r²SCAN+rVV10", "program": "dft", "energy_above_hull_meV_per_atom": 49, "magnetic_order": "antiferromagnetic"}, "notes_on_the_results": {"notes": ["At Ru the calculation gives a contact hyperfine field of size 32.2 T.", "By Löwdin's projections, Ru's d orbitals hold 6.56 electrons, and dxy + dx²−y² − (dxz + dyz)/2 − dz² is +0.58, with z along the axis of Vzz. These counts move charge from anions to cations, so they compare only between sites with like neighbours, and to about 0.03 electron. A positive imbalance makes Vzz more positive, but uneven p orbitals, which aren't counted, often outweigh it.", "The remaining notes are on the crystal's structure and ground state.", "The ground state leaves out spin–orbit coupling, which is strong on Ru, and can change or remove the moments, and with them the order and any gap."]}, "run_times": {"this_property": ["r²SCAN+rVV10 single point with electric field gradients (24 atoms, 72 k-points, spin-polarised): 68 s on 16 vCPUs (Intel Xeon).", "r²SCAN+rVV10 single point (24 atoms, 72 k-points, spin-polarised): 77 s on 16 vCPUs (Intel Xeon).", "Together these used 39 vCPU-minutes."]}}